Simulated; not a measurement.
{"formula": "WCrCoIr", "space_group": "Pmmm", "property": "electric field gradients and quadrupole couplings", "method": {"name": "r²SCAN", "program": "dft", "known_error": "These runs use the DFT code's usual PAW data, as the ground state did."}, "notes": ["The gradients are for atoms at rest. Vzz is the tensor's principal value of largest size. A coupling is the size of eQVzz/h, for the isotope's tabulated quadrupole moment Q (Stone, IAEA, INDC(NDS)-0833, 2021).", "Spin–orbit coupling is left out, which can move the gradients at and beside W and Ir. In our tests it moved some heavy elements' by next to nothing, and Bi's in Bi₂Se₃ by over half.", "We haven't compared a gradient at W with measurement, so the known error doesn't cover it.", "The gradients are those of the magnetic state, whose order, uneven filling of the orbitals or slight distortion can give a site a gradient or an asymmetry that the structure's symmetry forbids. Where it makes a site's atoms differ, the largest is given. An NQR line leaves out the hyperfine field of that order, which would split it.", "The remaining notes are on the crystal's structure and ground state.", "r²SCAN puts the magnetic metals Cr, Fe and Co too low in energy beside many of their compounds, so one that has been made can seem unstable, most of all where that element is among its competing phases.", "r²SCAN can give a metal moments that are too large, or that the real one lacks, and can choose the wrong order."], "caution": "Some of these results are doubtful; see the notes after them.", "values": {"sites": {"W": {"Vzz_1e21_V_per_m2": 4.89, "asymmetry": 0.27}, "Cr": {"Vzz_1e21_V_per_m2": -1.67, "asymmetry": 0.27, "isotope": "53Cr", "quadrupole_coupling_size_MHz": 6.05, "highest_NQR_line_MHz": 3.06}, "Co": {"Vzz_1e21_V_per_m2": 0.91, "asymmetry": 0.65, "isotope": "59Co", "quadrupole_coupling_size_MHz": 9.29, "highest_NQR_line_MHz": 1.9}, "Ir": {"Vzz_1e21_V_per_m2": -5.52, "asymmetry": 0.77, "Vzz_axis": "along b", "isotope": "191Ir", "quadrupole_coupling_size_MHz": 109, "highest_NQR_line_MHz": 59.6}}}, "structure": {"cell": {"a": 3.697, "b": 3.78, "c": 3.765}, "sites": [["W", "1a", 0, 0, 0], ["Cr", "1d", 0.5, 0, 0.5], ["Co", "1f", 0.5, 0.5, 0], ["Ir", "1g", 0, 0.5, 0.5]], "relaxed_in": "r²SCAN", "starting_structure": "a calculated one from the Alexandria database"}, "ground_state": {"method": "r²SCAN", "program": "dft", "energy_above_hull_meV_per_atom": 143, "magnetic_order": "ferrimagnetic", "kind_of_order_is_decided_in_this_method": false}, "notes_on_the_results": {"notes": ["By Löwdin's projections in the DFT code, Ir's d orbitals hold 7.91 electrons, and dxy + dx²−y² − (dxz + dyz)/2 − dz² is +0.03, with z along the axis of Vzz. These counts move charge from anions to cations, so they compare only between sites with like neighbours, and to about 0.03 electron. A positive imbalance makes Vzz more positive, but uneven p orbitals, which aren't counted, often outweigh it.", "The gradient at Ir is less sure than the known error says.", "At W, Cr and Co, a coarser mesh of k-points may change the gradient by up to a quarter, or by 0.04 × 10²¹ V/m² where it is small.", "The remaining notes are on the crystal's structure and ground state.", "The magnetic order is undecided, since the lowest states are too close to rank with confidence."]}, "run_times": {"this_property": ["r²SCAN single point with electric field gradients (4 atoms, 18,522 k-points, spin-polarised): 4.3 min on 16 vCPUs (Intel Xeon).", "r²SCAN single point with electric field gradients on a coarser k-mesh as a check (4 atoms, 7,200 k-points, spin-polarised): 76 s on 16 vCPUs (Intel Xeon).", "r²SCAN single point (4 atoms, 4,050 k-points, spin-polarised): 50 s on 16 vCPUs (AMD EPYC).", "Together these used 1.7 vCPU-hours."]}}